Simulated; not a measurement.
{"title": "On bare hexagonal La₂O₃(0001), MoF₆ converts the oxide: one La atom leaves with F ligands, and the rest of the reagent stays", "sort": "conversion", "process": "A model of a step in thermal atomic layer etching. Materials and reagents are varied systematically, so this pair needn't be a known or workable etch.", "surface": "bare hexagonal La₂O₃(0001). The reacting atom is one of the top La atoms, chosen for its low coordination. It starts with 6 O as neighbours.", "notation": "Each energy is that of its equation's right side less the left, so it's negative where energy is released. What isn't in square brackets is a gas.", "series": [{"series": "On oxides, MoF₆ converts the oxide: a metal atom leaves with F ligands, and the rest of the reagent stays", "what_changes": "the surface", "here": "bare hexagonal La₂O₃(0001)"}, {"series": "On bare hexagonal La₂O₃(0001), a reagent converts the oxide: one La atom leaves with F ligands, and the rest of the reagent stays", "what_changes": "the reagent", "here": "MoF₆"}], "method": {"slab": "The slab was cut from the bulk crystal, with 2 layers of five planes, of which the lowest is held. Its back is bare and relaxed. For this record DFT relaxed all but the 45 held atoms of the slab's 90 (La₃₆O₅₄), in a periodic cell of 11.79 by 11.79 Å at 120° (1.20 nm²) that is 30 Å high.", "dft": "Plane-wave PAW DFT in our DFT code, with a cutoff of 570 eV (around which the plane waves fade out), a 2×2 mesh of k-points shifted from Γ by 0.5 and 0.5 of a step, Gaussian smearing of 0.02 eV and a dipole correction. Each gas is one molecule in a box, at the same cutoff. Structures were converged on r²SCAN+rVV10's own forces, to 0.03 eV/Å unless a doubt says otherwise, by our optimiser, in which a learned potential only chooses the next point. Each energy is then a single point with a search for lower electronic states, magnetic ones included. The values in HSE06-D3(BJ), rev-vdW-DF2, RPBE and ωB97M-V are such single points on r²SCAN+rVV10's structures, and not those methods' own minima or saddles. RPBE has no dispersion term, so can put a state that dispersion binds, as it does a large adsorbed molecule, far too high.", "search": "Each changed surface was searched with the potential PET-MAD-S 1.6, learned from r²SCAN without spin, with D3(BJ) added, in 528 relaxations from random starts, short hot dynamics, ligands placed anew and hops of anions. Only forms in which every ligand is whole and bonded to some metal atom or the new centre, and no other metal atom has moved by over 1.6 Å, were counted. Those counts include a deeper search, from new starts and with more moves of anions, for the surface with 1 Mo in place of its La atom, and 3 F adsorbed. Molecules' shapes and spins were searched with the learned potential OrbMol-v2. DFT relaxed the lowest one or few of each, and its own lowest is given. A lower form may exist."}, "known_errors": ["This sort of step hasn't been checked against measurements on surfaces.", "A search with twice the effort and another seed led DFT to a form of one of the changed surfaces over 0.1 eV lower in 11 of 46 repeated cases (by up to 1.33 eV). Those repeats were made without any deeper search. On halides, slabs with 1.5 to 2.1 times the atoms changed 12 cases' energies by 0.076 eV on average (2.1% of their mean size), and by at most 0.22. VASP, on the same structures and where it found the same total moments, changed 26 cases' energies by 0.035 eV on average (1.3% of their mean size), and by at most 0.18. A finer k-mesh changed 24 cases' energies by 0.007 eV on average (0.2% of their mean size), and by at most 0.08.", "With two or more ligands on the atom, one search alone can miss a far lower form. ", "Molecules and crystals passed our check of the changes between like cases, against measured or tabulated enthalpies, which include the vibrations that these energies lack. r²SCAN+rVV10's mean errors, with their shares of the enthalpies' mean size, were 0.17 eV (5%) for 19 sublimations of halides, 0.10 eV (9%) for 13 gaseous dimers and adducts, 0.31 eV (33%) for 9 gas reactions that each exchange two to four F for Cl (half of it from InF₃ alone) and 0.33 eV (35%) for 4 reactions that form gaseous acetylacetonates. In the first two groups its values mostly lie above the enthalpies. On r²SCAN+rVV10's structures the four shares were 4, 8, 50 and 52% in HSE06-D3(BJ); 11, 10, 39 and 46% in rev-vdW-DF2; 43, 42, 41 and 53% in RPBE; 4, 5, 35 and 24% in ωB97M-V.", "Energies are electronic ones, extrapolated to no smearing, with no zero-point, thermal or entropy terms and no spin–orbit coupling. They hold for this slab and coverage, and the slab's size wasn't varied for this case.", "These are differences between minima. No barrier was calculated, nor any decomposition of the ligands, and each gas is the one written molecule, though some would condense or form larger ones.", "A conversion counts from the free reagent and the bare surface, so it includes the binding of all that stays. The merely adsorbed reagent may lie far lower, so a negative value doesn't show that the oxide is etched."], "values": [{"quantity": "energy of the conversion", "definition": "[the starting surface] + MoF₆ → [the surface with 1 Mo in place of its La atom, and 3 F adsorbed] + LaF₃", "eV": {"r²SCAN+rVV10": -4.4, "HSE06-D3(BJ)": -4.6, "rev-vdW-DF2": -4.19, "RPBE": -4.53, "ωB97M-V": -4.73}, "agreement": "The 4 methods with dispersion agree on the sign, and span 0.54 eV, or 12% of r²SCAN+rVV10's value. RPBE, without dispersion, has the same sign as r²SCAN+rVV10."}], "notes": ["In the converted surface, 1 of the surface's own O has changed site. That state's energy includes this, on which the methods can differ much."], "states": {"about": "All of these are r²SCAN+rVV10's, unless a key names another method. An atom's number is its place in the cell, and a bonded neighbour is any atom within about 1.3 times the sum of the covalent radii. A slab's gap and edges are those of the whole thin slab at its k-points, surface states and underside included, so they aren't the material's own. Those points omit Γ, so they can overstate even the slab's gap, and serve only to compare states. Where a molecule has no bound empty level, its LUMO is a state of its box. The dipole is the whole cell's, and is positive where its positive end is on top. Numbers differ from state to state. Positions are those of the reacting atom, its ligands and their bonded neighbours, or of the atoms around a vacancy, with the vacuum along +z.", "each": [{"state": "the starting surface", "formula": "La₃₆O₅₄", "bonded_neighbours_Å": {"La78": "O87 2.35, O90 2.35, O86 2.35, O69 2.72, O70 2.72, O72 2.72"}, "bonds_that_tie_it_to_the_surface_Å": {"La78": [2.35, 2.35, 2.35, 2.72, 2.72, 2.72]}, "bader_charges_e": {"La78": 2.09}, "gap_eV": {"r²SCAN+rVV10": 4.45, "HSE06-D3(BJ)": 5.39}, "band_edges_from_the_vacuum_eV": {"r²SCAN+rVV10": {"highest_filled": -5.74, "lowest_empty": -1.29}, "HSE06-D3(BJ)": {"highest_filled": -6.37, "lowest_empty": -0.98}}, "dipole_e_Å": 0.01, "positions_Å": "O69 0.00 6.80 14.16; O70 1.96 10.20 14.16; O72 3.92 6.80 14.16; La78 1.96 7.94 15.67; O86 1.96 5.67 16.27; O87 0.00 9.07 16.27; O90 3.92 9.07 16.27"}, {"state": "MoF₆", "formula": "MoF₆", "bonded_neighbours_Å": {"Mo1": "F5 1.83, F4 1.83, F7 1.83, F3 1.83, F6 1.83, F2 1.83"}, "bader_charges_e": {"Mo1": 3.25, "F7": -0.54}}, {"state": "the surface with 1 Mo in place of its La atom, and 3 F adsorbed", "formula": "La₃₅MoO₅₄F₃", "other_starts_relaxed_by_dft_lie_higher_by_eV": [0.0, 0.0, 0.05], "bonded_neighbours_Å": {"Mo90": "O69 1.73, O85 1.78, O86 1.78, O89 1.80"}, "bonds_that_tie_it_to_the_surface_Å": {"Mo90": [1.73, 1.78, 1.78, 1.8]}, "ligands'_bonds_to_metal_atoms_Å": ["F: F91–La73 2.51, F91–La74 2.70, F91–La77 2.47", "F: F92–La73 2.51, F92–La75 2.70, F92–La76 2.47", "F: F93–La74 2.61, F93–La75 2.61, F93–La79 2.50"], "bader_charges_e": {"Mo90": 2.7, "F91": -0.82, "F92": -0.82, "F93": -0.85, "sum over the ligands": -2.49}, "gap_eV": {"r²SCAN+rVV10": 3.05, "HSE06-D3(BJ)": 4.02}, "band_edges_from_the_vacuum_eV": {"r²SCAN+rVV10": {"highest_filled": -5.69, "lowest_empty": -2.63}, "HSE06-D3(BJ)": {"highest_filled": -6.3, "lowest_empty": -2.27}}, "dipole_e_Å": 0.01, "positions_Å": "O69 1.89 7.89 14.28; La73 2.09 1.21 16.12; La74 0.08 4.47 15.83; La75 -1.98 8.04 15.83; La76 0.09 11.33 15.72; La77 3.96 4.62 15.73; La79 1.88 14.69 15.80; O85 1.99 6.25 16.56; O86 0.51 8.80 16.56; O89 3.47 8.81 16.49; Mo90 1.97 7.94 16.01; F91 2.25 3.51 17.12; F92 -1.73 10.40 17.12; F93 -2.04 5.63 16.81"}, {"state": "LaF₃", "formula": "LaF₃", "bonded_neighbours_Å": {"La1": "F2 2.10, F3 2.10, F4 2.10"}, "bader_charges_e": {"La1": 2.24, "F2": -0.75, "F3": -0.75, "F4": -0.75}, "homo_lumo_gap_eV": {"r²SCAN+rVV10": 6.68, "HSE06-D3(BJ)": 7.44}, "positions_Å": "La1 7.54 7.91 7.93; F2 6.81 6.42 6.63; F3 8.09 9.68 6.93; F4 8.99 7.22 9.28"}]}, "run_times": ["r²SCAN+rVV10 relaxation in our DFT code, with the learned potential PET-MAD choosing the steps, 5 runs (90 to 93 atoms): 78 to 204 s each on 16 vCPUs (AMD EPYC, Intel Xeon).", "r²SCAN+rVV10 single point in our DFT code, with a search for lower electronic states, 5 runs (90 to 93 atoms): 175 to 728 s each on 16 vCPUs (AMD EPYC, Intel Xeon).", "search for low forms with the learned potential PET-MAD and D3(BJ), 4 runs (92 to 93 atoms): 1,849 to 3,362 s each on 16 vCPUs (AMD EPYC, Intel Xeon).", "search for low forms with the learned potential PET-MAD and D3(BJ) (90 atoms): 1,950 s on 32 vCPUs (AMD EPYC).", "rev-vdW-DF2 single point in our DFT code, with a search for lower electronic states, 2 runs (90 to 93 atoms): 117 to 217 s each on 16 vCPUs (AMD EPYC).", "RPBE single point in our DFT code, with a search for lower electronic states, 2 runs (90 to 93 atoms): 113 to 185 s each on 16 vCPUs (AMD EPYC).", "HSE06-D3(BJ) single point in our DFT code, with a search for lower electronic states (90 atoms): 36 s on one H200.", "ωB97M-V single point in our DFT code, with a search for lower electronic states (90 atoms): 90 s on one H200.", "search for a molecule's low forms with the learned potential OrbMol-v2, 2 runs (4 to 7 atoms): 17 s each on 8 vCPUs (AMD EPYC, Intel Xeon).", "r²SCAN+rVV10 relaxation of a molecule in our DFT code, with the learned potential OrbMol-v2 choosing the steps, 2 runs (4 to 7 atoms): 21 to 30 s each on 16 vCPUs (AMD EPYC).", "r²SCAN+rVV10 single point of a molecule in our DFT code, with a search for lower electronic states, 2 runs (4 to 7 atoms): 30 to 43 s each on 8 vCPUs (AMD EPYC).", "rev-vdW-DF2 single point of a molecule in our DFT code, with a search for lower electronic states, 2 runs (4 to 7 atoms): 20 to 22 s each on 8 vCPUs (AMD EPYC).", "RPBE single point of a molecule in our DFT code, with a search for lower electronic states, 2 runs (4 to 7 atoms): 12 to 13 s each on 8 vCPUs (AMD EPYC).", "HSE06-D3(BJ) single point of a molecule in our DFT code, with a search for lower electronic states (7 atoms): 9 s on one H200.", "ωB97M-V single point of a molecule in our DFT code, with a search for lower electronic states (7 atoms): 19 s on one H200.", "HSE06-D3(BJ) single point in our DFT code, with a search for lower electronic states (93 atoms): 1,683 s on 16 vCPUs (Intel Xeon).", "ωB97M-V single point in our DFT code, with a search for lower electronic states (93 atoms): 96 s on one H100.", "HSE06-D3(BJ) single point of a molecule in our DFT code, with a search for lower electronic states (4 atoms): 27 s on 8 vCPUs (AMD EPYC).", "ωB97M-V single point of a molecule in our DFT code, with a search for lower electronic states (4 atoms): 84 s on 8 vCPUs (AMD EPYC)."]}